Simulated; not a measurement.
{"formula": "Sc4PdAgGa2", "space_group": "R-3m", "property": "Bader charges", "method": {"name": "r²SCAN, with Bader's analysis of the density", "program": "our DFT code", "known_error": "In our tests on over 100 crystals, our DFT code's and VASP's mean charges of an element differed by 0.01 e in the median, and by about 0.3 e at most, in perchlorates, where our DFT code's match a calculation with all the electrons."}, "notes": ["A Bader charge is not an oxidation state: in a salt it's usually smaller, and in an alloy it also counts how the atoms share the space.", "Our own script averages the atoms' charges, and gives any maximum of the density on a bond between two like atoms of a non-metal or metalloid to those atoms.", "Electrons between the atoms, as in an electride, count as an atom's unless the density has a maximum there."], "values": {"mean_charges_e": {"Sc": 1.52, "Pd": -1.77, "Ag": -1.32, "Ga": -1.49}, "mean_basin_volumes_Å3": {"Sc": 11.8, "Pd": 26.9, "Ag": 25.6, "Ga": 25.8}}, "structure": {"cell": {"a": 4.75, "c": 23.225}, "sites": [["Sc", "6c", 0, 0, 0.1221], ["Sc", "6c", 0, 0, 0.3726], ["Pd", "3a", 0, 0, 0], ["Ag", "3b", 0, 0, 0.5], ["Ga", "6c", 0, 0, 0.2477]], "relaxed_in": "r²SCAN", "starting_structure": "a calculated one from the Alexandria database"}, "ground_state": {"method": "r²SCAN", "program": "our DFT code", "energy_above_hull_meV_per_atom": 14, "magnetic_order": "none"}, "run_times": {"this_property": ["Our DFT code, r²SCAN single point with Bader charges (8 atoms, 784 k-points): 19 s on 4 vCPUs (AMD EPYC)."]}}